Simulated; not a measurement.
{"series": "Exchange of hydroxide, oxide or water for HSO₄⁻, and a proton, to give Ta(V) with n × sulfate, at a net charge of 0", "what_changes": "the number of ligands, n", "about": "These values are gathered from the members' own records, and the series may have further members that aren't given here. A pair of members is compared in the methods that have both. The methods disagree on it if two put it in opposite orders, each by more than any stated margin, and it's otherwise too close to tell if one is within that margin. Signs are counted likewise. A percentage is null where the mean size is within the margin. Agreement between methods doesn't show that they're right.", "quantities": [{"quantity": "log₁₀ K of exchange, with 12 outer waters", "methods_and_checks": ["Single points in def2-TZVPD and SMD water, with any CCSD(T) in a local approximation (DLPNO) and near its basis limit, on B3LYP-D4's structures and vibrations of the lowest forms that a learned potential proposed, at 25 °C. Any CCSD(T) has ωB97M-V's outer waters. All methods share their arrangements, which scatter by about 6 kJ/mol a solute, so small differences between members may be chance. We found too few measured constants of this sort to check it. As a rough guide, this is the check of our binding constants. Against 553 binding constants that were measured, or follow from measured constants, ωB97M-V's values with 12 outer waters were 2.5 powers of ten off on average (50% of their mean size), with a mean error of +1.8.", "The local approximation can err more for a metal's oxo ions than for other species. On seven such reactions it was within 0.04 eV of canonical CCSD(T) for four, and off by 1.0, 2.2 and 2.3 powers of ten for the rest, the last being for HMnO₄'s pKa with no outer waters, which it puts at −2.0 against the canonical −4.3 (about 50% off)."], "members": [{"member": "n = 1", "note": "[TaO(OH)₃(H₂O)₂] + HSO₄⁻ + H⁺ ⇌ [Ta(SO₄)(OH)₃(H₂O)₂] + H₂O.", "ωB97M-V": 3.9, "PBE0-D3(BJ)": 4.3, "r²SCAN-D4": 2.5}, {"member": "n = 2", "note": "[Ta(SO₄)(OH)₃(H₂O)₂] + HSO₄⁻ + H⁺ ⇌ [Ta(SO₄)₂(OH)(H₂O)₃] + H₂O.", "ωB97M-V": -3.1, "PBE0-D3(BJ)": -6.5, "r²SCAN-D4": -5.6, "CCSD(T)": -1.1}]}, {"quantity": "log₁₀ K of exchange, with no outer waters", "methods_and_checks": ["Single points in def2-TZVPD and SMD water, with any CCSD(T) in a local approximation (DLPNO) and near its basis limit, on B3LYP-D4's structures and vibrations of the lowest forms that a learned potential proposed, at 25 °C. Each species' form was chosen by ωB97M-V, allowing for outer waters, and so needn't be its lowest without them, or in another method. We found too few measured constants of this sort to check it. As a rough guide, this is the check of our binding constants. Against 553 binding constants that were measured, or follow from measured constants, ωB97M-V's values with no outer waters were 9.3 powers of ten off on average (185% of their mean size), with a mean error of +9.3.", "The local approximation can err more for a metal's oxo ions than for other species. On seven such reactions it was within 0.04 eV of canonical CCSD(T) for four, and off by 1.0, 2.2 and 2.3 powers of ten for the rest, the last being for HMnO₄'s pKa with no outer waters, which it puts at −2.0 against the canonical −4.3 (about 50% off)."], "members": [{"member": "n = 1", "note": "[TaO(OH)₃(H₂O)₂] + HSO₄⁻ + H⁺ ⇌ [Ta(SO₄)(OH)₃(H₂O)₂] + H₂O.", "ωB97M-V": 5.7, "PBE0-D3(BJ)": 8.9, "r²SCAN-D4": 7.8, "LC-ωPBE-D3(BJ)": 9.3}, {"member": "n = 2", "note": "[Ta(SO₄)(OH)₃(H₂O)₂] + HSO₄⁻ + H⁺ ⇌ [Ta(SO₄)₂(OH)(H₂O)₃] + H₂O.", "ωB97M-V": -10.4, "PBE0-D3(BJ)": -9.9, "r²SCAN-D4": -9.6, "LC-ωPBE-D3(BJ)": -8.6, "CCSD(T)": -6.7}]}, {"quantity": "the product's shortest bond from the centre to that ligand, in Å", "methods_and_checks": ["B3LYP-D4 in C-PCM water, with no outer waters. Each species' form was chosen by ωB97M-V, allowing for outer waters, and so needn't be its lowest without them, or in another method."], "members": [{"member": "n = 1", "note": "In [Ta(SO₄)(OH)₃(H₂O)₂].", "B3LYP-D4": 2.008}, {"member": "n = 2", "note": "In [Ta(SO₄)₂(OH)(H₂O)₃].", "B3LYP-D4": 2.071}]}]}